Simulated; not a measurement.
{"material": "amorphous Ta₈₂Ba₁₂Ti₆ oxide", "family": "amorphous high-κ oxides", "design": {"base": "Ta", "second": "Ba", "second_percent": 12, "third": "Ti", "third_percent": 6, "fourth": null, "fourth_percent": 0, "nitrogen": 0}, "nominal_atomic_percent": {"Ba": 3.65, "O": 69.6, "Ta": 24.92, "Ti": 1.82}, "method": "One cell of this glass, which learned potentials quenched from the melt and DFT then relaxed. One cell's values scatter about the glass's. Springs kept the hot anions from pairing. So fast a quench leaves more disorder than a real glass has, and the composition may really crystallise or unmix. VASP then calculated the cells in r²SCAN+rVV10 at one k-point, without spin. A cell counts as relaxed if no force is over 0.15 eV/Å. A learned potential proposes how the ions follow a strain or a field, and directions in which it slides are pinned. That can leave one cell's modulus a fifth too high. The moduli are Voigt's averages, an upper bound. Neighbours are counted within 1.32 times the cation's usual distance to its three nearest anions, and their means are over the cations. The mean bond length averages each kind of bond's median. The formation energy is from the elements' crystals and molecules, whose runs had their own cutoff and k-meshes, with no correction. The electrons' responses are plain r²SCAN's. The spectrum is of independent electrons on a finer mesh, with the empty bands raised by HSE06's shift. Tauc's line is fitted where α is 30,000 to 200,000 per cm, and no gap is given where it ends well below the cells' lowest transitions. The index is at 633 nm, from ε∞ in a finite field, with that spectrum's dispersion.", "check_against_measurements": {"summary": "Against measurements on dense films and bulk glasses of oxides and oxynitrides, this method's mean error, and its root-mean-square error in a change, were: density 1% low and 5% (45 cases); Young's modulus 18% low and 21% (29 cases); index 1% high and 3% (34 cases); dielectric constant κ 3% low and 37% (76 cases); Tauc gap 13% low and 23% (31 cases, and 1 with no value). Over amorphous materials of all sorts, they were 1% high and 2% for 50 bond lengths, and 1% high and 13% for 53 coordination numbers. No formation energy or thermal conductivity was compared.", "properties": {"density": {"bar": "met", "least_change_taken_as_resolved": "12%"}, "Young's modulus": {"bar": "missed, with an error in a change of 21% (23% among films), against a bar of 11% and 64% for predicting no change", "least_change_taken_as_resolved": "26%"}, "refractive index": {"bar": "missed, with an error in a change of 4.1% among films, against a bar of 3.5% and 19% for predicting no change", "least_change_taken_as_resolved": "7%"}, "dielectric constant κ": {"bar": "missed, with an error in a change of 37% (45% among films), against a bar of 15% and 90% for predicting no change", "least_change_taken_as_resolved": "57%"}, "Tauc gap": {"bar": "missed, with an error in a change of 23%, against a bar of 9% and 39% for predicting no change", "least_change_taken_as_resolved": "26%"}, "mean bond length": {"bar": "missed, with an error in a change of 2.7% among films, against a bar of 2% and 22% for predicting no change", "least_change_taken_as_resolved": "4%"}, "mean coordination number": {"bar": "missed, with an error in a change of 13% (15% among films), against a bar of 10% and 69% for predicting no change", "least_change_taken_as_resolved": "17%"}}}, "atoms_in_the_cell": {"Ba": 3, "O": 67, "Ta": 24, "Ti": 2}, "density_g_per_cm3": 7.235, "youngs_modulus_gpa": 80.297, "mean_coordination": 5.931, "mean_bond_length_angstrom": 2.088, "formation_energy_ev_per_atom": -3.105, "bulk_modulus_gpa": 67.144, "shear_modulus_gpa": 30.867, "failures": [], "structure_from_the_learned_potential": {"cubic_cell_side_angstrom": 11.134, "positions_angstrom": {"Ba": [[7.793, 4.295, 5.615], [5.086, 5.387, 9.005], [0.788, 2.509, 0.264]], "O": [[0.482, 11.096, 4.214], [9.045, 1.005, 4.51], [3.594, 3.203, 2.576], [9.05, 4.83, 7.913], [3.676, 6.655, 7.219], [0.025, 10.55, 0.835], [7.947, 6.068, 1.514], [1.931, 6.758, 1.311], [1.824, 8.228, 9.056], [5.06, 8.595, 5.431], [6.685, 9.35, 7.386], [5.273, 0.451, 0.575], [2.617, 0.733, 1.732], [7.222, 4.539, 10.715], [5.982, 4.219, 3.425], [0.826, 5.403, 3.62], [0.066, 7.926, 11.015], [7.059, 10.264, 1.744], [8.862, 8.435, 0.601], [5.687, 2.898, 5.792], [7.164, 6.839, 7.831], [2.369, 7.804, 4.969], [9.311, 5.808, 4.094], [10.536, 4.959, 1.278], [0.462, 1.699, 6.209], [4.73, 9.979, 2.933], [3.419, 8.962, 0.933], [5.68, 9.424, 10.264], [0.052, 2.577, 2.825], [9.408, 6.167, 10.009], [9.377, 9.545, 3.355], [8.02, 2.119, 10.374], [11.102, 10.387, 9.298], [8.49, 3.798, 2.585], [9.177, 8.674, 9.057], [4.908, 1.33, 3.876], [3.05, 10.497, 5.076], [3.737, 4.934, 5.011], [5.902, 0.831, 8.995], [7.519, 7.972, 4.255], [3.576, 6.709, 10.58], [10.173, 3.452, 9.677], [8.469, 10.857, 10.697], [3.394, 2.694, 11.035], [2.959, 2.418, 5.387], [10.536, 7.326, 2.456], [1.079, 5.326, 9.933], [1.054, 9.826, 6.834], [5.099, 5.241, 1.167], [10.171, 3.496, 4.91], [0.073, 8.098, 4.748], [8.92, 7.696, 6.227], [8.381, 1.178, 1.964], [6.195, 2.631, 1.164], [5.175, 0.388, 6.589], [2.248, 10.579, 10.509], [10.885, 6.567, 7.804], [2.078, 0.928, 8.187], [5.686, 7.79, 1.392], [3.874, 2.932, 7.919], [3.483, 6.76, 3.15], [3.71, 9.859, 8.211], [1.12, 3.923, 7.551], [5.944, 6.265, 5.673], [6.856, 10.559, 4.597], [6.848, 3.26, 8.174], [1.581, 9.117, 2.825]], "Ta": [[4.404, 3.32, 4.255], [5.476, 10.176, 8.559], [4.888, 10.789, 4.662], [10.925, 4.801, 8.552], [4.095, 6.774, 1.338], [9.89, 9.678, 10.646], [1.883, 10.268, 1.233], [6.878, 4.395, 1.713], [2.059, 2.361, 7.001], [1.648, 7.028, 10.443], [9.042, 7.077, 8.18], [1.437, 7.141, 3.225], [1.384, 9.644, 5.04], [4.006, 6.791, 5.487], [1.758, 10.163, 8.682], [6.82, 7.906, 6.054], [9.543, 6.684, 0.756], [5.467, 2.09, 7.494], [10.766, 1.687, 4.505], [7.248, 0.967, 0.49], [5.274, 9.631, 1.125], [8.134, 10.863, 3.295], [10.323, 4.38, 3.11], [9.428, 7.69, 4.156]], "Ti": [[8.201, 3.701, 9.511], [4.147, 2.007, 1.224]]}}, "structure_relaxed_by_dft": {"cubic_cell_side_angstrom": 11.077, "positions_angstrom": {"Ba": [[7.754, 4.258, 5.587], [5.098, 5.355, 8.993], [0.647, 2.315, 0.197]], "O": [[0.459, 11.029, 4.176], [8.955, 0.999, 4.54], [3.56, 3.169, 2.567], [9.017, 4.876, 7.855], [3.686, 6.595, 7.234], [11.036, 10.547, 0.874], [7.942, 6.039, 1.499], [1.944, 6.705, 1.334], [1.784, 8.217, 8.986], [4.996, 8.564, 5.399], [6.648, 9.278, 7.364], [5.203, 0.45, 0.581], [2.563, 0.727, 1.756], [7.234, 4.536, 10.657], [5.97, 4.175, 3.413], [0.853, 5.343, 3.629], [0.109, 7.964, 11.01], [6.978, 10.234, 1.755], [8.806, 8.385, 0.604], [5.679, 2.86, 5.781], [7.141, 6.775, 7.676], [2.345, 7.755, 4.995], [9.3, 5.759, 4.111], [10.497, 4.92, 1.255], [0.451, 1.673, 6.218], [4.655, 9.922, 2.923], [3.37, 8.898, 0.913], [5.62, 9.365, 10.208], [0.047, 2.545, 2.818], [9.462, 6.154, 9.915], [9.337, 9.516, 3.32], [8.056, 2.14, 10.366], [11.008, 10.435, 9.274], [8.465, 3.767, 2.571], [9.152, 8.624, 9.005], [4.95, 1.299, 3.875], [3.013, 10.444, 5.109], [3.701, 4.853, 5.03], [5.898, 0.844, 9.02], [7.463, 7.856, 4.139], [3.601, 6.685, 10.541], [10.178, 3.446, 9.528], [8.366, 10.796, 10.615], [3.278, 2.661, 10.964], [2.951, 2.346, 5.331], [10.51, 7.279, 2.432], [1.117, 5.378, 9.837], [0.971, 9.803, 6.825], [5.089, 5.194, 1.164], [10.132, 3.475, 4.914], [0.073, 8.031, 4.714], [8.872, 7.794, 6.143], [8.332, 1.175, 1.958], [6.145, 2.628, 1.121], [5.169, 0.358, 6.614], [2.184, 10.526, 10.488], [10.844, 6.568, 7.614], [2.071, 0.969, 8.195], [5.666, 7.752, 1.441], [3.875, 2.939, 7.891], [3.476, 6.695, 3.195], [3.659, 9.831, 8.177], [1.177, 3.974, 7.442], [5.901, 6.243, 5.558], [6.82, 10.38, 4.626], [6.853, 3.256, 8.153], [1.594, 9.061, 2.849]], "Ta": [[4.415, 3.27, 4.234], [5.438, 10.146, 8.491], [4.848, 10.679, 4.647], [10.931, 4.849, 8.458], [4.082, 6.728, 1.371], [9.814, 9.644, 10.588], [1.814, 10.212, 1.26], [6.869, 4.377, 1.682], [2.07, 2.369, 6.952], [1.693, 7.052, 10.409], [9.015, 7.062, 8.046], [1.441, 7.086, 3.247], [1.347, 9.585, 5.037], [3.971, 6.712, 5.48], [1.717, 10.161, 8.635], [6.774, 7.895, 5.954], [9.547, 6.648, 0.72], [5.466, 2.075, 7.492], [10.693, 1.665, 4.512], [7.182, 0.977, 0.488], [5.215, 9.575, 1.089], [8.068, 10.813, 3.303], [10.298, 4.341, 3.096], [9.367, 7.643, 4.082]], "Ti": [[8.218, 3.69, 9.452], [4.067, 1.994, 1.203]]}}, "run_times": ["melt and quench on the learned potential PET-MAD-S 1.6 (with VASP's single points, to correct its pressure), 6 runs (96 to 103 atoms): 9,312 to 13,290 s each on 4 vCPUs (AMD EPYC).", "r²SCAN+rVV10 relaxation in VASP, 6 runs (96 to 103 atoms): 699 to 1,979 s each on 16 vCPUs (AMD EPYC, Intel Xeon).", "r²SCAN response to a field in VASP, 4 runs (98 to 103 atoms): 1,443 to 3,608 s each on 16 vCPUs (AMD EPYC, Intel Xeon).", "r²SCAN+rVV10 force constants in VASP, 4 runs (98 to 103 atoms): 608 to 1,206 s each on 16 vCPUs (AMD EPYC, Intel Xeon).", "r²SCAN+rVV10 elastic constants in VASP, 5 runs (96 to 103 atoms): 1,390 to 2,085 s each on 16 vCPUs (AMD EPYC).", "HSE06 levels in VASP, 4 runs (98 to 103 atoms): 268 to 348 s each on 16 vCPUs (AMD EPYC, Intel Xeon).", "r²SCAN optical spectrum in VASP, 4 runs (98 to 103 atoms): 741 to 1,877 s each on 16 vCPUs (AMD EPYC).", "r²SCAN+rVV10 elastic constants in VASP, with no result: 984 s on 16 vCPUs (Intel Xeon)."]}